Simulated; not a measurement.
{"formula": "MgGeP2", "space_group": "I-42d", "property": "point defect", "of": {"defect": "C on P's site"}, "method": {"name": "r²SCAN supercell at one k-point, searched from several starting structures in PBEsol, corrected for its size, and set against HSE06's band edges", "program": "VASP 6.6.1, with our DFT code for the band edges and the permittivity, and pydefect 0.10.1 for the correction", "known_error": "Twenty-four acceptors' levels were 0.26 eV from measured ones on average, and mostly too deep; formation energies were 0.5 eV off for Schottky and Frenkel pairs, nearly all in halides, and a like calculation of neutral oxygen vacancies was 0.8 eV off."}, "notes": ["Charges from +3 to −1 were calculated, in a supercell of 48 atoms whose images lie 10.5 Å apart. There, at one mean-value k-point, away from Γ, VASP relaxed 16 defect structures with PBEsol, and then, with r²SCAN, the best at each charge that the defect held. A relaxation stops, often at its first step in the second functional, once it is predicted to gain under 4 meV more in the first or 8 meV in the second, and that gain is counted. One that runs out of steps may have up to 50 meV left. The size correction (after Kumagai and Oba) uses a static permittivity of 10.4 to 11.0 by axis.", "Only the nearest neighbours are listed, so longer bonds may be left out.", "The remaining notes are on the crystal's structure and ground state.", "The gap in r²SCAN is typically 20 to 30% too narrow, by our tests."], "caution": "Some of these results are doubtful; see the notes after them.", "structure": {"cell": {"a": 5.765, "c": 10.616}, "sites": [["Mg", "4a", 0, 0, 0], ["Ge", "4b", 0, 0, 0.5], ["P", "8d", 0.2804, 0.25, 0.125]], "relaxed_in": "r²SCAN", "starting_structure": "a calculated one from the Materials Project"}, "values": {"host_band_gap_eV": 2.11, "stable_charges": [0, -1], "transition_levels": [{"charges": "0/-1", "above_valence_band_eV": 0.36, "below_conduction_band_eV": 1.75}], "formation_energy_with_fermi_level_at_valence_band_top_eV": {"+2": 3.67, "+1": 3.73, "0": 3.06, "-1": 3.42}, "formation_energy_with_fermi_level_in_mid_gap_eV": 2.37, "growth_for_these_energies": {"favours_the_defect": "most", "chemical_potentials_from_elements_at_0_K_eV": {"C": 0.0, "P": -0.19}, "in_equilibrium_with": ["elemental C", "solid Mg₃P₂ from the Materials Project", "solid MgP₄ from the Materials Project"]}, "unpaired_electrons": {"0": 1, "-1": 0}, "capture_of_a_carrier": {"charge_before": 0, "captures": "electron", "zero_phonon_line_eV": 1.75, "relaxation_energy_eV": 0.34, "mean_phonon_energy_meV": 36, "huang_rhys_factor": 9.4, "classical_barrier_to_nonradiative_capture_eV": 1.49, "emission_peak_if_radiative_eV": 1.42, "emission_width_at_300_K_eV": 0.33}}, "ground_state": {"method": "r²SCAN", "program": "our DFT code", "energy_above_hull_meV_per_atom": 4, "magnetic_order": "none"}, "notes_on_the_results": {"notes": ["Aligned by the mean electrostatic potential, HSE06's valence-band top lies 0.28 eV below r²SCAN's, and its conduction-band bottom 0.09 eV above r²SCAN's, whose gap is 1.74 eV with the supercell's settings. Unless it is said below, a deep level stays put while those edges move, so its depth changes by that edge's shift.", "No positive state was found to be stable in the gap (though the crossing (+2/0) lies only 0.30 eV inside the valence band).", "At a charge of −1, it has 2 Ge at 1.96 Å and 2 Mg at 2.21 Å, where P had 2 Ge at 2.33 Å and 2 Mg at 2.54 Å. At a charge of 0, with one unpaired electron and 58% of the atoms' spin on one C, it has 2 Ge at 2.02 Å and 2 Mg at 2.31 to 2.35 Å, where P had 2 Ge at 2.33 Å and 2 Mg at 2.54 Å.", "At a charge of +1 it or the atoms near it can rearrange, but the best such structure that was found misses being stable by 0.67 eV where it comes nearest: it has 1 P at 1.87 Å, 1 Ge at 1.91 Å and 2 Mg at 2.20 to 2.26 Å, where P had 2 Ge at 2.33 Å and 2 Mg at 2.54 Å (of which 1 Ge is now 4.23 Å away), and lies 1.4 Å off the site, and one P atom has moved 0.7 Å towards the defect's site.", "These energies put the crystal 4 meV per atom above its competing phases of other formulas, which is within the functional's error, so it is taken as level with them, which narrows the chemical potentials' range or fixes them.", "At a charge of 0 the defect can capture an electron from the conduction-band bottom, which frees 1.75 eV. The atoms then move, by 1.8 amu^½ Å in mass-weighted distance, and give 0.34 eV to phonons, so the emission peaks at 1.42 eV. Of that relaxation, 0.06 eV is the correction for the cell's size, mostly for the ions' polarisation beyond it. The motion and its forces are only those within the cell. By the forces that set off that motion, the phonons' mean energy is 36 meV, and so the Huang–Rhys factor is 9.4. That makes the band 0.26 eV wide at half its height in the cold, and 0.33 eV at 300 K. The two states' parabolas cross 1.5 eV up, which is the classical barrier to capture without light. Any error in HSE06's gap passes into these energies. Stiff modes rule the phonons' mean energy, so the Huang–Rhys factor is a lower bound. In our tests in GaN, this method's emission peaks were 0.15 to 0.9 eV too low.", "With the Fermi level at the valence-band top, the formation energy is 4.75 eV at a charge of +3. By these runs that charge is never stable, and in a larger cell the defect may not keep it."]}, "run_times": {"this_property": ["Our DFT code, r²SCAN single point (8 atoms, 75 k-points): 6 s on 4 vCPUs (AMD EPYC).", "Our DFT code, HSE06 single point with band energies (8 atoms, 75 k-points, bands at 2 k-points): 31 s on 16 vCPUs (AMD EPYC).", "Our DFT code, r²SCAN single point with band energies (8 atoms, 5×5×5 k-mesh, bands at 4 k-points): 6 s on 4 vCPUs (AMD EPYC).", "Our DFT code, r²SCAN DFPT Γ-point phonons, permittivity and Born charges with their ground state (8 atoms, 5×5×5 k-mesh, further k-points of its own for the field's response): 55 s on 4 vCPUs (AMD EPYC 9R45).", "pydefect, finite-size charge corrections, 24 runs: 2 to 3 s each on 4 vCPUs, summing to 56 s.", "Its runs, timed or not, include those on the perfect crystal, and any on an element, but not those behind its hull of competing phases."]}}